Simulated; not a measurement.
{"formula": "V2RhPt9", "space_group": "P4/mmm", "property": "plasma frequency and Fermi velocity", "method": {"name": "r²SCAN", "program": "The DFT code and BoltzTraP2 26.3.1", "known_error": "In our tests on 28 metals, its plasma frequencies missed the measured ones by 13% in the median and were mostly too high, most of all in the magnets Fe and FeSn, at 1.7 and 2.6 times the measured."}, "notes": ["BoltzTraP2 interpolated the bands from 5066 irreducible k-points. The sums over the Fermi surface are at 300 K, without spin–orbit coupling. The plasma frequency is Drude's, unscreened. All electrons are taken to have one mean free path λ, which isn't calculated. Correlations that make electrons heavier are left out.", "These are the figures of the magnetic order that is given, and can change much with that order.", "The remaining notes are on the crystal's structure and ground state.", "r²SCAN can give a metal moments that are too large, or that the real one lacks, and can choose the wrong order."], "caution": "The crystal's structure or ground state is in some doubt; see the notes after the results.", "values": {"plasma_frequency_eV": 4.14, "rms_fermi_velocity_1e5_m_per_s": 3.03, "resistivity_times_mean_free_path_1e-16_ohm_m2": 9.81, "lowest_plasma_frequency_eV": 3.11, "highest_plasma_frequency_eV": 4.57, "resistivity_times_mean_free_path_along_best_axis_1e-16_ohm_m2": 8.22, "resistivity_times_mean_free_path_along_worst_axis_1e-16_ohm_m2": 16.0, "spin_polarisation_of_current_percent": 18}, "structure": {"cell": {"a": 3.895, "c": 11.718}, "sites": [["V", "2g", 0, 0, 0.3291], ["Rh", "1a", 0, 0, 0], ["Pt", "1c", 0.5, 0.5, 0], ["Pt", "2e", 0, 0.5, 0.5], ["Pt", "2h", 0.5, 0.5, 0.3354], ["Pt", "4i", 0, 0.5, 0.1711]], "relaxed_in": "r²SCAN", "starting_structure": "a calculated one from the Alexandria database"}, "ground_state": {"method": "r²SCAN", "program": "dft", "energy_above_hull_meV_per_atom": 32, "magnetic_order": "ferromagnetic", "kind_of_order_is_decided_in_this_method": false}, "notes_on_the_results": {"notes": ["The plasma frequency is 4.57 eV in the ab plane and 3.11 along c, with a root mean square of 4.14.", "The resistivity times λ is 8.22 × 10⁻¹⁶ Ω m² in the ab plane and 16.0 along c, with a harmonic mean of 9.81.", "The mean plasma frequency is 3.18 eV for the majority spin and 2.65 eV for the minority spin, which add in squares. In these sums the two spins have 0.71 and 0.35 states per eV and atom, with root-mean-square velocities of 2.85 and 3.37 × 10⁵ m/s. With one relaxation time, the current's spin polarisation is 18%, in favour of the majority spin.", "The remaining notes are on the crystal's structure and ground state.", "The magnetic order is undecided, since the lowest states are too close to rank with confidence."]}, "run_times": {"this_property": ["r²SCAN single point with band energies, 28 runs (12 atoms, 588 k-points, spin-polarised): from 27 s (bands at 56 k-points) to 1.9 min (bands at 320 k-points) on 16 vCPUs, summing to 23 min.", "BoltzTraP2, band interpolation and Boltzmann transport, 5 runs (12 atoms, 27 bands): from 8 s (56 irreducible k-points) to 53 s (1,836 irreducible k-points) on 4 vCPUs (AMD EPYC), summing to 99 s.", "BoltzTraP2, band interpolation and Boltzmann transport (12 atoms, 27 bands, 5,066 irreducible k-points): 2.8 min on 32 vCPUs (AMD EPYC).", "Together these used 7.7 vCPU-hours."]}}